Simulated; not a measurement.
{"material": "Mo₃Ga on GaN(10-10)", "family": "contacts to nitride semiconductors", "design": {"semiconductor": "GaN", "face": "(10-10)", "contact": "Mo3Ga"}, "name": "Mo₃Ga on GaN(10-10)", "semiconductor": "GaN", "semiconductor_face": "(10-10)", "contact": "Mo3Ga", "contact_structure": "relaxed from COD 4003990", "contact_space_group": "Pm-3n", "spin": "none, so any magnetic order is left out", "terminating_element": null, "segregated_element": null, "method": "Periodic cells of alternating semiconductor and contact, each with two interfaces and its own orientation of the contact, which takes the strain. The learned potential PET-MAD chose each cell's endings and arrangement. Our DFT code then relaxed all but the semiconductor's middle in r²SCAN (PAW, 480 eV). A barrier joins r²SCAN's Fermi level to the bulk's HSE06 band edges through the electrostatic potential in that middle, with spin–orbit coupling in the valence edge. It and the interface energy are means of the cell's two interfaces. The interface energy is against the bulk semiconductor and the strained contact, whose strain energy is the learned potential's, at the chemical potentials given, which are in the middle of any range that is left free, and against the pure element for any added atoms. That with no reservoir has each cell at the potentials that favour it least, of those that the two crystals allow. A relaxation has settled once its forces are under 0.12 eV/Å and the next step promises under 0.03 eV, or once they are under 0.35 eV/Å and two steps have gained under 0.03 eV.", "check_against_measurements": {"summary": "This method failed its comparison with measurements on such contacts. Against published electron barriers of 13 contacts on GaN and AlN, it was 1.16 eV off (root mean square), though studies of n-type and p-type layers differ by more than that among themselves. Within one study, the difference between two contacts was 1.00 eV off, which is worse than the 0.42 eV of predicting none. AlGaN₂, BN, most compounds and interface energies are unchecked. That comparison came before the search was made to favour stoichiometric faces, and a rerun of most of its cases was still worse than predicting none. The calculated gaps of GaN and AlN are 3.15 and 5.61 eV, against a measured 3.43 (Liu et al., MRS Proceedings) and 6.02 (Physical Review B 82, 075208, 2010). So these values are this method's, and aren't known to be a real contact's.", "properties": {}}, "notes": ["with one cell, the barrier is that of the arrangement found, and another search could give a different one", "every interface is clean and at 0 K; the search lets the outer 3 to 4 Å of each crystal mix, which for a reactive metal can take up most or all of the contact, as that may be only 11 Å thick", "the search is short and can miss the lowest arrangement, and the barriers have no image lowering or band bending", "the k-mesh is shifted to leave out the zone's centre, so states at a band's very edge aren't sampled; a negative barrier means that the Fermi level lies in the band, and its size is rough", "VASP supplied the band edges' small steps from the k-mesh to the true extrema, and the spin–orbit shift", "in choosing the cells, any more or less N than a stoichiometric face has was priced at whichever end of the semiconductor's range of chemical potentials favours it least"], "electron_barrier_eV": 0.78, "hole_barrier_eV": 2.37, "hse06_band_gap_eV": 3.15, "interface_energy_J_per_m2": 2.09, "interface_energy_with_no_reservoir_J_per_m2": 2.17, "values_are": "means over the cells", "cells_without_a_result": 0, "barrier_standard_error_eV": 0.27, "barrier_standard_error_is": "from the 0.27 eV by which such a contact's cells usually scatter", "chemical_potentials_against_the_elements_eV": {"Ga": -0.38, "N": -0.93, "Mo": -0.13}, "cells": [{"contact_face": "(100)", "contact_strains_percent": [5.2, -3.2], "area_angstrom2": 49.7, "formula": "Ga62Mo38N48", "electron_barrier_eV": 0.78, "hole_barrier_eV": 2.37, "interface_energy_J_per_m2": 2.09, "k_mesh": [6, 4, 1], "largest_force_eV_per_angstrom": 0.112, "relaxation_settled": true, "thickest_mixed_layer_angstrom": 0.0, "contact_atoms": 52, "contact_atoms_over_3.6_angstrom_from_the_semiconductors": 38, "structure_from_the_learned_potential": {"lattice_angstrom": [[0.0, 5.194, 0.0], [-9.565, 0.0, 0.0], [-2.242, -2.58, 38.786]], "species": ["Mo", "Mo", "Mo", "Mo", "Ga", "Ga", "Mo", "Mo", "Ga", "Mo", "Ga", "Mo", "Mo", "Ga", "N", "N", "Ga", "Ga", "N", "Ga", "N", "N", "Ga", "Ga", "N", "N", "Ga", "Ga", "N", "N", "Ga", "N", "N", "N", "Ga", "Ga", "Ga", "Ga", "N", "Ga", "N", "Ga", "N", "Ga", "N", "Ga", "N", "Ga", "N", "Ga", "N", "Ga", "N", "Ga", "N", "Ga", "N", "Ga", "N", "Ga", "N", "Ga", "N", "Ga", "N", "Ga", "N", "Ga", "N", "Ga", "N", "Ga", "N", "Ga", "N", "Ga", "N", "Ga", "N", "Ga", "N", "Ga", "N", "Ga", "N", "Ga", "Ga", "Ga", "N", "N", "N", "Ga", "N", "N", "Ga", "Ga", "N", "N", "Ga", "Ga", "N", "N", "Ga", "N", "Ga", "Ga", "N", "N", "Ga", "Mo", "Mo", "Ga", "Mo", "Ga", "Mo", "Mo", "Ga", "Ga", "Mo", "Mo", "Mo", "Mo", "Mo", "Mo", "Ga", "Ga", "Mo", "Mo", "Mo", "Mo", "Mo", "Mo", "Mo", "Mo", "Mo", "Mo", "Ga", "Ga", "Mo", "Mo", "Ga", "Ga", "Mo", "Mo", "Mo", "Mo", "Mo", "Mo"], "cartesian_positions_angstrom": [[-7.692, 1.919, -14.572], [-7.667, 4.492, -14.534], [-2.862, 1.908, -14.5], [-2.854, 4.481, -14.492], [-0.481, 3.195, -14.463], [-5.298, 3.14, -14.471], [-5.17, 0.418, -13.204], [-0.44, 0.572, -13.084], [-7.501, 0.806, -12.288], [-8.554, 3.341, -12.211], [-2.869, 0.692, -12.145], [-4.234, 3.254, -12.096], [-1.647, 3.216, -12.048], [-4.798, 0.082, -10.247], [-8.004, 3.234, -10.163], [-4.75, 3.254, -10.151], [-1.571, 5.216, -10.059], [-8.002, 5.185, -10.054], [-1.588, 3.246, -10.022], [-6.383, 2.608, -9.281], [-6.364, 0.649, -9.219], [-3.209, 0.639, -9.177], [-9.55, 2.58, -9.175], [-3.193, 2.584, -9.16], [-0.004, 0.642, -9.142], [-6.377, 3.229, -7.417], [-6.364, 5.187, -7.36], [-3.201, 5.185, -7.335], [-3.195, 3.232, -7.345], [-9.56, 3.228, -7.348], [-0.002, 5.18, -7.302], [-7.957, 0.635, -6.443], [-4.79, 0.64, -6.435], [-1.604, 0.635, -6.43], [-7.955, 2.593, -6.443], [-4.798, 2.595, -6.441], [-1.595, 2.591, -6.425], [-4.784, 0.0, -4.589], [-4.787, 3.237, -4.609], [-1.596, -0.001, -4.583], [-1.594, 3.239, -4.6], [-7.966, -0.0, -4.591], [-7.968, 3.237, -4.611], [-6.377, 2.599, -3.682], [-6.377, 0.642, -3.682], [-3.188, 2.599, -3.682], [-3.188, 0.642, -3.682], [0.0, 2.599, -3.682], [0.0, 0.642, -3.682], [-3.188, 0.002, -1.841], [-3.188, 3.239, -1.841], [0.0, 0.002, -1.841], [0.0, 3.239, -1.841], [-6.377, 0.002, -1.841], [-6.377, 3.239, -1.841], [-4.783, 2.599, -0.92], [-4.783, 0.642, -0.92], [-1.594, 2.599, -0.92], [-1.594, 0.642, -0.92], [-7.971, 2.599, -0.92], [-7.971, 0.642, -0.92], [-1.594, 0.002, 0.92], [-1.594, 3.239, 0.92], [-7.971, 0.002, 0.92], [-7.971, 3.239, 0.92], [-4.783, 0.002, 0.92], [-4.783, 3.239, 0.92], [-3.188, 2.599, 1.841], [-3.188, 0.642, 1.841], [0.0, 2.599, 1.841], [0.0, 0.642, 1.841], [-6.377, 2.599, 1.841], [-6.377, 0.642, 1.841], [0.0, 0.002, 3.682], [0.0, 3.239, 3.682], [-6.377, 0.002, 3.682], [-6.377, 3.239, 3.682], [-3.188, 0.002, 3.682], [-3.188, 3.239, 3.682], [-1.592, 2.599, 4.584], [-1.595, 0.644, 4.599], [-7.969, 2.599, 4.589], [-7.968, 0.643, 4.608], [-4.786, 2.599, 4.591], [-4.787, 0.642, 4.61], [-1.594, 5.195, 6.425], [-7.955, 5.198, 6.441], [-4.798, 5.196, 6.443], [-1.585, 3.239, 6.43], [-7.964, 3.243, 6.435], [-4.796, 3.238, 6.443], [-3.186, 2.592, 7.304], [-9.559, 0.643, 7.343], [-3.195, 0.639, 7.348], [-9.552, 2.597, 7.335], [-6.39, 2.598, 7.359], [-6.377, 0.64, 7.416], [-3.184, 3.252, 9.145], [-9.559, 5.193, 9.158], [-3.206, 5.19, 9.176], [-9.545, 3.248, 9.177], [-6.391, 3.258, 9.218], [-6.37, 5.217, 9.28], [-1.601, 0.661, 10.022], [-4.753, 2.602, 10.056], [-1.618, 2.634, 10.063], [-8.004, 0.668, 10.148], [-4.751, 0.65, 10.167], [-7.957, 2.689, 10.242], [-1.515, 0.634, 12.042], [-8.519, 0.661, 12.097], [-0.307, 3.307, 12.147], [-4.191, 0.776, 12.219], [-5.241, 3.435, 12.288], [-2.736, 3.186, 13.081], [-7.569, 3.036, 13.204], [-7.434, 0.559, 14.466], [-2.684, 0.615, 14.46], [-0.314, 1.902, 14.491], [-0.308, 4.522, 14.502], [-5.069, 1.908, 14.53], [-5.043, 4.534, 14.576], [-7.486, 3.196, 15.656], [-2.71, 3.218, 15.608], [-5.088, 3.2, 16.954], [-0.319, 3.207, 16.93], [-8.686, 0.612, 16.934], [-3.9, 0.611, 16.942], [-6.293, 0.607, 16.954], [-1.508, 0.61, 16.937], [-7.491, 3.21, 18.175], [-2.698, 3.211, 18.182], [-5.098, 1.916, 19.396], [-0.317, 1.917, 19.385], [-5.097, 4.507, 19.395], [-0.317, 4.508, 19.387], [-7.49, 0.614, 19.394], [-2.706, 0.615, 19.394], [-7.485, 3.211, 20.609], [-2.714, 3.212, 20.602], [-5.09, 3.208, 21.854], [-0.322, 3.203, 21.83], [-8.686, 0.609, 21.834], [-3.906, 0.611, 21.85], [-6.292, 0.614, 21.849], [-1.514, 0.613, 21.842], [-7.491, 3.196, 23.127], [-2.702, 3.216, 23.177]]}, "structure_relaxed_in_r2scan": {"lattice_angstrom": [[0.0, 5.194, 0.0], [-9.565, 0.0, 0.0], [-2.193, -2.586, 38.8]], "species": ["Mo", "Mo", "Mo", "Mo", "Ga", "Ga", "Mo", "Mo", "Ga", "Mo", "Ga", "Mo", "Mo", "Ga", "N", "N", "Ga", "Ga", "N", "Ga", "N", "N", "Ga", "Ga", "N", "N", "Ga", "Ga", "N", "N", "Ga", "N", "N", "N", "Ga", "Ga", "Ga", "Ga", "N", "Ga", "N", "Ga", "N", "Ga", "N", "Ga", "N", "Ga", "N", "Ga", "N", "Ga", "N", "Ga", "N", "Ga", "N", "Ga", "N", "Ga", "N", "Ga", "N", "Ga", "N", "Ga", "N", "Ga", "N", "Ga", "N", "Ga", "N", "Ga", "N", "Ga", "N", "Ga", "N", "Ga", "N", "Ga", "N", "Ga", "N", "Ga", "Ga", "Ga", "N", "N", "N", "Ga", "N", "N", "Ga", "Ga", "N", "N", "Ga", "Ga", "N", "N", "Ga", "N", "Ga", "Ga", "N", "N", "Ga", "Mo", "Mo", "Ga", "Mo", "Ga", "Mo", "Mo", "Ga", "Ga", "Mo", "Mo", "Mo", "Mo", "Mo", "Mo", "Ga", "Ga", "Mo", "Mo", "Mo", "Mo", "Mo", "Mo", "Mo", "Mo", "Mo", "Mo", "Ga", "Ga", "Mo", "Mo", "Ga", "Ga", "Mo", "Mo", "Mo", "Mo", "Mo", "Mo"], "cartesian_positions_angstrom": [[-7.743, 1.941, -14.564], [-7.707, 4.528, -14.518], [-2.906, 1.904, -14.523], [-2.906, 4.482, -14.521], [-0.537, 3.212, -14.483], [-5.348, 3.129, -14.471], [-5.239, 0.376, -13.166], [-0.488, 0.595, -13.1], [-7.573, 0.826, -12.271], [-8.589, 3.38, -12.231], [-2.902, 0.66, -12.18], [-4.218, 3.283, -12.116], [-1.655, 3.19, -12.026], [-4.8, 0.091, -10.258], [-7.995, 3.246, -10.153], [-4.733, 3.27, -10.147], [-1.562, 5.238, -10.082], [-7.978, 5.183, -10.048], [-1.577, 3.266, -10.001], [-6.371, 2.615, -9.285], [-6.352, 0.659, -9.203], [-3.201, 0.656, -9.18], [-9.531, 2.585, -9.173], [-3.191, 2.599, -9.155], [0.005, 0.65, -9.143], [-6.369, 3.238, -7.408], [-6.356, 5.194, -7.362], [-3.195, 5.194, -7.346], [-3.189, 3.243, -7.33], [-9.554, 3.235, -7.337], [0.0, 5.185, -7.313], [-7.954, 0.639, -6.44], [-4.782, 0.645, -6.43], [-1.598, 0.64, -6.428], [-7.949, 2.596, -6.446], [-4.793, 2.599, -6.442], [-1.589, 2.595, -6.426], [-4.783, 0.001, -4.594], [-4.786, 3.24, -4.602], [-1.596, -0.0, -4.589], [-1.593, 3.24, -4.594], [-7.967, 0.001, -4.597], [-7.966, 3.238, -4.606], [-6.377, 2.599, -3.682], [-6.377, 0.642, -3.682], [-3.188, 2.599, -3.682], [-3.188, 0.642, -3.682], [0.0, 2.599, -3.682], [0.0, 0.642, -3.682], [-3.188, 0.002, -1.841], [-3.188, 3.239, -1.841], [0.0, 0.002, -1.841], [0.0, 3.239, -1.841], [-6.377, 0.002, -1.841], [-6.377, 3.239, -1.841], [-4.783, 2.599, -0.92], [-4.783, 0.642, -0.92], [-1.594, 2.599, -0.92], [-1.594, 0.642, -0.92], [-7.971, 2.599, -0.92], [-7.971, 0.642, -0.92], [-1.594, 0.002, 0.92], [-1.594, 3.239, 0.92], [-7.971, 0.002, 0.92], [-7.971, 3.239, 0.92], [-4.783, 0.002, 0.92], [-4.783, 3.239, 0.92], [-3.188, 2.599, 1.841], [-3.188, 0.642, 1.841], [0.0, 2.599, 1.841], [0.0, 0.642, 1.841], [-6.377, 2.599, 1.841], [-6.377, 0.642, 1.841], [0.0, 0.002, 3.682], [0.0, 3.239, 3.682], [-6.377, 0.002, 3.682], [-6.377, 3.239, 3.682], [-3.188, 0.002, 3.682], [-3.188, 3.239, 3.682], [-1.592, 2.598, 4.589], [-1.595, 0.644, 4.593], [-7.97, 2.599, 4.594], [-7.967, 0.644, 4.602], [-4.787, 2.598, 4.596], [-4.788, 0.642, 4.605], [-1.599, 5.194, 6.426], [-7.961, 5.198, 6.442], [-4.804, 5.196, 6.445], [-1.59, 3.24, 6.427], [-7.972, 3.244, 6.43], [-4.8, 3.239, 6.44], [-3.189, 2.591, 7.312], [-9.564, 0.649, 7.329], [-3.2, 0.641, 7.336], [-9.558, 2.6, 7.346], [-6.398, 2.6, 7.362], [-6.384, 0.644, 7.407], [-3.193, 3.251, 9.142], [-9.562, 5.2, 9.155], [-3.223, 5.186, 9.173], [-9.551, 3.257, 9.179], [-6.401, 3.26, 9.202], [-6.383, 5.216, 9.284], [-1.611, 0.674, 10.0], [-4.775, 2.59, 10.047], [-1.626, 2.645, 10.08], [-8.02, 0.678, 10.145], [-4.759, 0.652, 10.153], [-7.953, 2.692, 10.258], [-1.528, 0.604, 12.026], [-8.538, 0.69, 12.115], [-0.287, 3.268, 12.177], [-4.169, 0.793, 12.231], [-5.182, 3.432, 12.267], [-2.701, 3.201, 13.098], [-7.516, 2.986, 13.164], [-7.409, 0.544, 14.47], [-2.653, 0.625, 14.48], [-0.284, 1.896, 14.519], [-0.284, 4.511, 14.522], [-5.05, 1.941, 14.515], [-5.014, 4.548, 14.56], [-7.478, 3.201, 15.664], [-2.68, 3.236, 15.616], [-5.08, 3.206, 16.964], [-0.301, 3.209, 16.96], [-8.672, 0.616, 16.93], [-3.89, 0.616, 16.939], [-6.275, 0.615, 16.949], [-1.486, 0.612, 16.941], [-7.467, 3.205, 18.185], [-2.695, 3.21, 18.19], [-5.09, 1.912, 19.404], [-0.298, 1.912, 19.393], [-5.085, 4.507, 19.398], [-0.304, 4.508, 19.4], [-7.478, 0.609, 19.398], [-2.695, 0.618, 19.398], [-7.487, 3.205, 20.613], [-2.693, 3.211, 20.607], [-5.086, 3.21, 21.837], [-0.308, 3.206, 21.833], [-8.678, 0.614, 21.849], [-3.902, 0.61, 21.857], [-6.282, 0.618, 21.866], [-1.498, 0.618, 21.856], [-7.474, 3.201, 23.133], [-2.707, 3.236, 23.181]]}}], "notes_on_the_results": {"notes": ["the search could add or remove atoms at the chemical potentials given, as if from a reservoir, and the interface energy includes what that gained; had the two crystals been their only source, with pure elements left over, the same cells would give 2.17 J/m², or less if those elements reacted in turn"]}, "run_times": ["structure search with the learned potential PET-MAD (148 atoms): 558 s on 16 vCPUs (Intel Xeon).", "r²SCAN relaxation in our DFT code (148 atoms): 555 s on 16 vCPUs (Intel Xeon).", "r²SCAN single point in our DFT code (148 atoms): 1,849 s on 16 vCPUs (Intel Xeon)."]}